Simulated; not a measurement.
{"formula": "Am2ClF6", "space_group": "C2/m", "property": "band gap", "method": {"name": "HSE06, without phonons or spin–orbit coupling", "program": "our DFT code", "known_error": "We have no test on such magnets, and in our tests on four magnetic dioxides of actinides HSE06 missed the measured gap by 0.3 eV on average."}, "notes": ["The least direct gap is taken within one spin.", "With americium this gap may depend on the code: in our one test, of its diiodide, VASP's was 0.4 eV narrower than our DFT code's.", "HSE06's band edges were sought on its k-mesh, at points where the ground state's bands lie at or near their edges, and where its own levels pointed to a narrower gap. So a place that symmetry doesn't fix is usually taken from those bands, and is only rough.", "HSE06 with spin–orbit coupling isn't set up here for magnets.", "Spin–orbit coupling, which is left out, splits a partly filled f shell, and may change this gap markedly.", "Coordinates of k are in the reciprocal axes of the conventional cell.", "The remaining notes are on the crystal's structure and ground state.", "Nearly all the compounds of Am from which the hull is built are copies of like elements' compounds, so a missing competing phase is likelier than usual.", "A partly filled 5f shell has several states in r²SCAN, and a calculation can end in one that is up to 0.1 eV per atom above the lowest, with another gap and another ranking of the magnetic orders. An order of the 5f electrons can distort a crystal far more here than it really does: in our tests it strained a cubic one by 3.5%. In our tests against measurement, r²SCAN bound trivalent americium too weakly, by about 0.8 eV for each Am atom, and tetravalent by 0.4. So it can make americium divalent where it really isn't.", "r²SCAN can give a metal moments that are too large, or that the real one lacks, and can choose the wrong order."], "caution": "The crystal's structure or ground state is in some doubt; see the notes after the results.", "values": {"band_gap_eV": 0.32, "gap_type": "indirect", "valence_top_at": "near k = (0, 0.5, 0)", "conduction_bottom_at": "near k = (0, 0.42, 0.44)", "least_direct_gap_eV": 0.38, "least_direct_gap_at": "near k = (0, 0.42, 0.31)", "band_gap_with_spin_orbit_eV": null}, "structure": {"cell": {"a": 8.216, "b": 9.252, "c": 4.056, "beta": 117.53}, "sites": [["Am", "4g", 0, 0.2926, 0], ["Cl", "2a", 0, 0, 0], ["F", "4i", 0.3343, 0, 0.808], ["F", "8j", 0.1654, 0.2846, 0.6712]], "relaxed_in": "r²SCAN", "starting_structure": "a guess, made by putting other elements into another crystal's structure, with its cell estimated from like compounds, by learned potentials and a fit to DFT's volumes"}, "ground_state": {"method": "r²SCAN", "program": "our DFT code", "energy_above_hull_meV_per_atom": 89, "band_gap_eV": 0.0, "band_gap_with_spin_orbit_eV": 0.0, "magnetic_order": "ferromagnetic", "kind_of_order_is_decided_in_this_method": false}, "notes_on_the_results": {"notes": ["Both edges belong to the majority spin.", "The remaining notes are on the crystal's structure and ground state.", "The crystal's relaxation began in space group Immm with 9 atoms in the primitive cell, and didn't keep that symmetry.", "The ground state's moments on americium are the spins alone, without the orbital moments that spin–orbit coupling brings. The real moments on americium, and their order, may be quite different, or they may vanish.", "The magnetic order is undecided, since the lowest states are too close to rank with confidence.", "r²SCAN puts the filled 5f levels of americium too high and the empty ones too low, which can close a gap, and then makes its magnetic order unreliable. Such salts are usually insulators, so the real crystal may well have a gap.", "Spin–orbit coupling takes the ground state's density of states at the Fermi level from 0.50 to 0.72 per eV per atom. So large a change may come from a sharp peak, and is then unreliable."]}, "run_times": {"this_property": ["Our DFT code, HSE06 single point with band energies, 3 runs (9 atoms, 144 k-points, spin-polarised): from 5.2 min (bands at 5 k-points) to 14 min (bands at 16 k-points) on 16 vCPUs (Intel Xeon), summing to 27 min.", "Our DFT code, PBEsol+U single point, 2 runs (9 atoms, 24 k-points, spin-polarised): 5 to 7 s each on 4 vCPUs (AMD EPYC).", "Our DFT code, PBEsol+U search for the lowest filling of the orbitals (9 atoms, 24 k-points, spin-polarised, light settings): 24 s on 4 vCPUs (AMD EPYC).", "Together these used 7.2 vCPU-hours."]}}